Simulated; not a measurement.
{"step": "a step that breaks C14–Si26, C15–H287 and Si27–H287 and forms C14–H287, C15–Si27 and O227–Al249, which the search gave in place of C–H + H in a bond of the channel → bare C + H₂, in a cell of charge +1", "site": "a dangling bond on C, backed by three Si", "place": "1.0 Å into the 4H-SiC from interface 2, the C face, (000-1), of 4H-SiC under Al₂O₃", "stack": "Al₂O₃ on 4H-SiC(0001)", "model": "The clean cell has 285 atoms and is 11.1 × 11.1 Å in the plane. It repeats 12 Å of 4H-SiC and 12 Å of amorphous Al₂O₃, with no vacuum. The cell is a periodic stack of 12 Å of 4H-SiC(0001), at its own r²SCAN lattice in the plane, and 12 Å of amorphous Al₂O₃, of about 3.1 g/cm³. The channel's two faces have 13 Si–O, 7 C–Al, 6 C–O, 2 C–H and 2 Si–H bonds. The film has just enough oxygen to close every shell. The learned potentials NEP89 and PET-MAD melted the film and cooled it over about 90 ps, with restraints that kept the faces' chosen bonds, the layers and a small dipole, and kept it from crystallising. It was chosen from several such quenches for a clean gap and a weak field in the channel, in r²SCAN. r²SCAN made and undid 12 defects in it, to let it settle, and relaxed its atoms and its period. A real interface has many local structures, and this is only one model. The disorder of so small a cell leaves a built-in field of about 0.9 V/nm in the film, in HSE06, which shifts its levels with depth.", "method": "Plane-wave PAW DFT in our DFT code, with waves that fade out about a cutoff of 510 eV and end at 561, the one k-point (¼, ¼, ¼) and 0.01 eV of Gaussian smearing. A model of springs sketched routes for this step, with its possible partners and the sides from which they meet. PET-MAD and another learned potential followed those, and proposed 6 routes. The meta-GGA r²SCAN took a single point at each one's top, and relaxed the ends of each, with all atoms free in a fixed lattice. It ran a climbing-image nudged elastic band of five inner images on 2 of them, and the one with about the lowest top is given, with a preference for the named bonds and for low ends. That path dipped under an end, so it was run again from the dip. The screened hybrid HSE06 then relaxed that route's ends and band again. The values in the double range-separated hybrid HISS are single points on HSE06's structures. A charge's periodic images are removed by this study's own solution of Komsa and Pasquarello's model for layered dielectrics. A band edge is the bulk's in the same functional, lined up by the potential in its layer. Every functional's start, top and end were solved with a search for lower electronic states. This is one step at one site of one model, and another mechanism can be lower. The energies have no vibrations, tunnelling or temperature.", "known_errors": "Against 10 measured activation energies of H₂'s reaction with dangling bonds and of the H's loss, with zero-point terms, HSE06 was 0.35 eV off on average (16% of their size). That missed our marks, but beat predicting no change between like cases. The others' mean misses were: HISS 0.36 eV (17%), r²SCAN 0.39 eV (18%). At the Si and Ge of a channel, its barriers counted from H₂ in the gas were on average 0.33 eV too low (21%), and its energies to free an H atom 0.48 eV too high (18%). Some of the measured barriers count from H₂ dissolved in the oxide, which could move that first error by 0.1 eV (6%) either way. Those are all in Si, SiGe, SiC or SiO₂, and no other material's, passivant's or step's energy was checked. This stack's HSE06 barrier for holes from 4H-SiC into amorphous Al₂O₃, at its (0001) face, is 0.25 eV (14%) under one laboratory's measurement. This stack's HSE06 barrier for electrons from 4H-SiC into amorphous Al₂O₃, at its (0001) face, is 0.89 eV (57%) under one laboratory's measurement. In 162 cases drawn at random, a wider search from another seed found a top over 0.1 eV lower in r²SCAN for 11, by up to 1.05 eV (65% of its barrier). In 124 cases, VASP's r²SCAN barrier on the same structures differed by 0.01 eV on average (0.9%). A site alone was relaxed once from the clean stack's structure, with no search for lower forms. ", "notes": ["The path was begun for the named step, so a more direct one between these ends can be much lower.", "In HSE06 and r²SCAN the step between the relaxed ends differs from its name, as C14–Si26 also breaks, C14–H286 is bonded at both ends and H286–H287 is parted at both ends."], "conventions": "The reaction energy is the end's less the start's. Each is this route's own local minimum, with the reactants or the products side by side, and their lowest form can lie well under it. Atoms keep their numbers in the clean stack, but for added ones and the site's own H, which follow those, and z runs across the layers. Each near atom is given in one periodic image, so a bond may cross the cell's edge. An IAO charge is an atom's charge in our DFT code's intrinsic atomic orbitals. This thin cell's gap is wider than the bulk's, so it can hold a carrier on atoms that it would leave in a thick layer.", "bonds_in_HSE06": {"broken": ["C14–Si26", "C15–H287", "Si27–H287"], "formed": ["C14–H287", "C15–Si27", "O227–Al249"]}, "barrier_eV": {"HSE06": 1.05, "HISS": 1.23, "r²SCAN": 1.05}, "reverse_barrier_eV": {"HSE06": 0.6, "HISS": 0.71, "r²SCAN": 0.58}, "reaction_energy_eV": {"HSE06": 0.45, "HISS": 0.52, "r²SCAN": 0.47}, "eV over the neutral dangling bond alone, H₂ in the gas and a hole at the valence edge of 4H-SiC": {"start": {"HSE06": -2.11, "HISS": -2.46, "r²SCAN": -1.57}, "top": {"HSE06": -1.06, "HISS": -1.23, "r²SCAN": -0.52}, "end": {"HSE06": -1.66, "HISS": -1.94, "r²SCAN": -1.1}}, "agreement_of_the_functionals": {"spread_of_the_barrier": "0.18 eV, or 17% of HSE06's barrier", "all_give_the_reaction_energy_one_sign": true}, "paths": {"HSE06": {"distance_along_it_angstrom": [0.0, 0.65, 1.4, 2.04, 2.63, 3.23, 3.94], "uncorrected_energy_eV": [0.0, 0.09, 0.36, 1.05, 0.57, 0.53, 0.45], "lengths_angstrom": {"C14–Si26": [1.87, 1.87, 1.89, 1.91, 2.0, 2.14, 2.22], "C14–H287": [3.21, 2.7, 2.15, 1.47, 1.11, 1.11, 1.1], "C15–Si27": [2.67, 2.58, 2.18, 1.99, 1.95, 1.94, 1.93], "C15–H287": [1.11, 1.12, 1.13, 1.51, 2.11, 2.46, 3.03], "Si27–H287": [1.78, 1.72, 1.81, 2.18, 2.45, 2.72, 3.3], "Si29–H287": [2.57, 2.26, 1.85, 1.64, 1.84, 2.2, 2.57], "O227–Al249": [2.51, 2.3, 2.08, 2.05, 2.05, 2.06, 2.06], "H286–H287": [3.22, 2.78, 2.37, 1.86, 1.63, 1.56, 1.51]}}, "r²SCAN": {"distance_along_it_angstrom": [0.0, 0.68, 1.36, 2.01, 2.56, 3.24, 3.9], "uncorrected_energy_eV": [0.0, 0.12, 0.39, 1.05, 0.6, 0.54, 0.47], "lengths_angstrom": {"C14–Si26": [1.87, 1.88, 1.89, 1.91, 1.99, 2.13, 2.21], "C14–H287": [3.19, 2.66, 2.16, 1.47, 1.12, 1.11, 1.11], "C15–Si27": [2.66, 2.56, 2.18, 1.99, 1.95, 1.94, 1.93], "C15–H287": [1.12, 1.12, 1.13, 1.51, 2.08, 2.47, 3.0], "Si27–H287": [1.76, 1.71, 1.8, 2.19, 2.46, 2.74, 3.27], "Si29–H287": [2.57, 2.23, 1.86, 1.63, 1.8, 2.21, 2.55], "O227–Al249": [2.52, 2.29, 2.1, 2.07, 2.07, 2.09, 2.08], "H286–H287": [3.2, 2.77, 2.38, 1.85, 1.63, 1.55, 1.51]}}}, "hydrogen's_vibrations_in_r²SCAN": {"moving_atoms_with_all_others_held": ["H287"], "harmonic_modes_per_cm": {"start": [557, 1306, 2675], "top": ["1290i", 1113, 1644], "end": [574, 1112, 2820]}, "zero_point_energy_to_add_eV": {"barrier": {"H": -0.11, "D": -0.078}, "reverse_barrier": {"H": -0.108, "D": -0.077}, "reaction_energy": {"H": -0.002, "D": -0.001}}}, "rates": {"about": "Estimates as (kT/h) exp(−barrier/kT), with any zero-point term above, and with no entropy or tunnelling. They are for atoms that already lie as at that end, so the supply of a reactant isn't in them. A barrier under 0.15 eV has none, nor has a path with no top between its ends, or an end that is held or that lies over a dip. The isotope ratio is from the harmonic partition functions of the modes above. An error of 0.1 eV is a factor of 18 at 125 °C, and of 6 at 400 °C.", "forward at 125 °C": {"log10_per_second": {"HSE06": 1.0, "HISS": -1.3, "r²SCAN": 1.0}, "spread_in_decades": 2.3, "rate_over_that_with_D_for_every_moving_H": 2.9}, "forward at 400 °C": {"log10_per_second": {"HSE06": 6.1, "HISS": 4.8, "r²SCAN": 6.1}, "spread_in_decades": 1.3, "rate_over_that_with_D_for_every_moving_H": 2.0}, "reverse at 125 °C": {"log10_per_second": {"HSE06": 6.7, "HISS": 5.3, "r²SCAN": 6.9}, "spread_in_decades": 1.6, "rate_over_that_with_D_for_every_moving_H": 2.8}, "reverse at 400 °C": {"log10_per_second": {"HSE06": 9.5, "HISS": 8.6, "r²SCAN": 9.6}, "spread_in_decades": 1.0, "rate_over_that_with_D_for_every_moving_H": 2.0}}, "electrons_in_HSE06": {"gap of 4H-SiC, eV": 3.13, "start": {"iao_charges": {"H286": 0.18, "H287": 0.1, "C14": -0.97, "C15": -0.41, "Si29": 1.05}, "localised orbitals over the valence edge of 4H-SiC": [{"eV": 2.67, "spin": "both", "filling": 0.0, "largest_shares": {"Si27": 0.22, "H287": 0.06, "C42": 0.05, "Si54": 0.05}}]}, "top": {"iao_charges": {"H286": 0.19, "H287": 0.27, "C14": -0.94, "C15": -0.53, "Si29": 1.11}}, "end": {"iao_charges": {"H286": 0.24, "H287": 0.21, "C14": -0.91, "C15": -0.56, "Si29": 1.07}}}, "ends_in_HSE06": {"start": [{"atom": "H286", "bonds_angstrom": {"C14": 1.089}}, {"atom": "H287", "bonds_angstrom": {"C15": 1.113, "Si27": 1.776}, "bond_angles_degrees": [133.7]}, {"atom": "C14", "bonds_angstrom": {"H286": 1.089, "Si29": 1.856, "Si26": 1.871, "Si28": 1.876}, "bond_angles_degrees": [105.8, 107.9, 108.7, 109.0, 109.3, 115.8]}, {"atom": "C15", "bonds_angstrom": {"H287": 1.113, "O173": 1.429, "Si29": 1.901, "Si30": 1.905}, "bond_angles_degrees": [101.1, 105.0, 110.1, 110.3, 114.5, 114.8]}, {"atom": "Si29", "bonds_angstrom": {"C44": 1.85, "C14": 1.856, "C4": 1.858, "C15": 1.901}, "bond_angles_degrees": [95.5, 107.6, 110.3, 111.8, 115.5, 116.0]}], "end": [{"atom": "H286", "bonds_angstrom": {"C14": 1.111}}, {"atom": "H287", "bonds_angstrom": {"C14": 1.105}}, {"atom": "C14", "bonds_angstrom": {"H287": 1.105, "H286": 1.111, "Si29": 1.892, "Si28": 1.909}, "bond_angles_degrees": [86.2, 92.8, 97.3, 113.9, 115.6, 130.2]}, {"atom": "C15", "bonds_angstrom": {"O173": 1.463, "Si29": 1.865, "Si30": 1.9, "Si27": 1.928}, "bond_angles_degrees": [98.5, 105.9, 108.4, 109.1, 110.5, 123.6]}, {"atom": "Si29", "bonds_angstrom": {"C44": 1.842, "C4": 1.854, "C15": 1.865, "C14": 1.892}, "bond_angles_degrees": [103.0, 105.4, 107.5, 109.2, 113.6, 117.3]}]}, "near_atoms_in_HSE06_angstrom": {"start": {"H287": [-0.81, 1.39, -0.46], "C14": [0.78, -1.35, 0.07], "C15": [0.26, 1.67, -0.29], "Si29": [1.28, 0.35, 0.62], "H286": [0.82, -1.33, -1.02], "Si27": [-2.16, 0.96, 0.6], "O173": [0.77, 1.68, -1.62], "Si26": [-0.94, -1.89, 0.57], "C11": [-2.22, -0.7, -0.11], "C44": [1.19, 0.39, 2.47], "O190": [-0.54, -0.13, -2.82], "Al246": [-1.98, -0.79, -2.06], "C4": [2.91, 0.86, -0.11], "Al249": [2.36, 0.82, -2.04], "Si28": [2.03, -2.59, 0.7], "Si30": [0.36, 3.41, 0.47], "Al224": [-0.27, 1.64, -3.28], "O256": [2.19, -0.78, -2.88], "C10": [-1.36, -3.58, -0.14], "C12": [-3.12, 2.3, -0.17], "O266": [0.39, -2.88, -2.6], "Al193": [0.56, -1.26, -3.69], "O259": [-1.54, 2.73, -2.6], "Si19": [4.15, -0.34, 0.55], "C3": [3.72, -2.11, 0.02], "Al244": [-3.1, 1.99, -2.16], "Al261": [1.98, -3.39, -1.9], "C1": [2.09, 3.89, -0.08], "O168": [3.46, -2.34, -1.39], "O227": [1.35, 2.23, -3.85], "Al280": [-1.21, -3.62, -2.11]}, "top, those over 0.1 Å from the start": {"H287": [0.0, 0.0, 0.0], "C15": [0.01, 1.5, -0.11], "Si29": [1.41, 0.44, 0.7], "Si27": [-1.84, 1.07, 0.46], "O173": [0.47, 1.55, -1.47], "O190": [-0.6, -0.19, -2.89], "Al249": [2.2, 0.97, -2.14], "Al224": [-0.38, 1.59, -3.23], "O227": [1.33, 2.1, -3.61]}, "end, those over 0.1 Å from the start": {"H287": [0.07, -1.37, -0.73], "C14": [0.93, -1.29, -0.04], "C15": [-0.01, 1.6, -0.1], "Si29": [1.26, 0.45, 0.65], "H286": [1.56, -1.2, -0.95], "Si27": [-1.78, 1.09, 0.45], "O173": [0.45, 1.55, -1.49], "Si26": [-1.09, -1.94, 0.6], "O190": [-0.61, -0.19, -2.89], "Al249": [2.2, 1.0, -2.12], "Al224": [-0.38, 1.6, -3.21], "O259": [-1.63, 2.77, -2.65], "O227": [1.32, 2.11, -3.63]}}, "other_routes_in_r²SCAN": ["Its top lies 0.15 eV over the given one's, and in it C14–Si26 also breaks, C14–H286 doesn't change as named and H286–H287 doesn't change as named."], "run_times": ["r²SCAN relaxation in our DFT code (285 atoms): 49 s on 16 vCPUs (AMD EPYC).", "r²SCAN single point with a search for lower states in our DFT code, 2 runs (284 to 285 atoms): 80 to 130 s each on 16 vCPUs (AMD EPYC).", "sketches of the reaction's routes from a model of springs: 3 s on 2 vCPUs (AMD EPYC).", "searches for saddles and their ends with a learned potential, and not DFT (286 atoms): 47 s on one shared H100.", "r²SCAN single point in our DFT code, 6 runs (286 atoms): 27 to 41 s each on 16 vCPUs (AMD EPYC, Intel Xeon).", "r²SCAN relaxation of a reaction's end in our DFT code, 15 runs (284 to 286 atoms): 49 to 242 s each on 16 vCPUs (AMD EPYC, Intel Xeon).", "search of the reaction's routes with the learned potential PET-MAD (286 atoms): 1,059 s on 16 vCPUs (Intel Xeon).", "r²SCAN elastic band in our DFT code, 3 runs (286 atoms): 360 to 1,243 s each on 16 vCPUs (AMD EPYC, AMD EPYC 9R45, Intel Xeon).", "r²SCAN single point with a search for lower states in our DFT code, 3 runs (286 atoms): 11 to 12 s each on one H100.", "HSE06 relaxation in our DFT code (285 atoms): 221 s on 16 vCPUs (AMD EPYC).", "HSE06 single point with a search for lower states in our DFT code, 2 runs (284 to 285 atoms): 26 to 33 s each on one H200.", "HSE06 relaxation of a reaction's end in our DFT code (286 atoms): 400 s on 16 vCPUs (AMD EPYC 9755).", "HSE06 relaxation of a reaction's end in our DFT code (286 atoms): 16 s on one H100.", "HSE06 elastic band in our DFT code (286 atoms): 76 s on one H100.", "HSE06 single point with a search for lower states in our DFT code, 3 runs (286 atoms): 464 to 1,355 s each on 32 vCPUs (AMD EPYC, Intel Xeon).", "HSE06 relaxation of a reaction's end in our DFT code (284 atoms): 18 s on one H200.", "HISS single point with a search for lower states in our DFT code, 3 runs (286 atoms): 485 to 1,480 s each on 32 vCPUs (AMD EPYC, Intel Xeon).", "HISS single point with a search for lower states in our DFT code, 2 runs (284 to 285 atoms): 42 to 75 s each on one H200.", "r²SCAN displacements of hydrogen in our DFT code, 3 runs (286 atoms): 109 to 369 s each on 16 vCPUs (AMD EPYC, Intel Xeon, Intel Xeon 6975P-C)."]}